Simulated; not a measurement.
{"formula": "BaCoS2", "space_group": "P2_1/m", "property": "effective masses", "method": {"name": "r²SCAN without spin–orbit coupling or phonons, as the bare bands' conductivity masses, averaged over each edge's carriers at 300 K", "program": "The DFT code and BoltzTraP2 26.3.1", "known_error": "We have no test on magnets, whose masses depend strongly on the functional."}, "notes": ["A carrier's mass is the harmonic mean over directions.", "The distance to the next band is the least at one k-point, among the states within 0.1 eV of the edge.", "The masses are averaged over magnetic domains.", "The moments are held in their order, which a real crystal may have lost at 300 K. Another order, even of nearly the same energy, can halve or double a heavy mass.", "The remaining notes are on the crystal's structure and ground state.", "r²SCAN's large moments can open a gap in a chalcogenide or pnictide of Fe, Co or Ni that is really a metal, as FeSe is, though a real gap may also be over twice as wide.", "r²SCAN can choose the wrong magnetic order, or give one to a crystal that really has none."], "caution": "Some of these results are doubtful; see the notes after them.", "values": {"electron_mass_mₑ": 2.5, "electron_masses_by_direction_mₑ": {"along b": 1.6, "at 3° from the normal to the ab plane": 2.7, "at 3° from a": 4.7}, "electron_density_of_states_mass_mₑ": 3.6, "effective_density_of_conduction_states_at_300_K_per_cm3": 1.7e+20, "distance_to_the_next_conduction_band_of_its_spin_eV": 0.1, "hole_mass_mₑ": 2.7, "hole_masses_by_direction_mₑ": {"along b": 1.9, "at 7° from the normal to the bc plane": 2.3, "at 7° from c": 6.5}, "hole_density_of_states_mass_mₑ": 3.8, "effective_density_of_valence_states_at_300_K_per_cm3": 1.8e+20, "distance_to_the_next_valence_band_of_its_spin_eV": 0.13}, "structure": {"cell": {"a": 4.764, "b": 4.343, "c": 8.952, "beta": 90.95}, "sites": [["Ba", "2e", 0.2345, 0.25, 0.3038], ["Co", "2e", 0.2757, 0.25, 0.91], ["S", "2e", 0.2524, 0.25, 0.6548], ["S", "2e", 0.7546, 0.25, 0.9821]], "relaxed_in": "r²SCAN", "starting_structure": "a measured one from the Crystallography Open Database"}, "ground_state": {"method": "r²SCAN", "program": "dft", "energy_above_hull_meV_per_atom": 53, "magnetic_order": "antiferromagnetic"}, "notes_on_the_results": {"notes": ["The gap of these bands, 0.58 eV, is well under HSE06's, 2.13, but HSE06 can overstate the gaps of such compounds, so either may be the nearer.", "The real crystal may be a metal, without these band edges.", "The magnetic cell is twice as large as the crystal's primitive cell. That folds the bands, so the next band can be the same one, brought from another wavevector.", "The remaining notes are on the crystal's structure and ground state.", "The crystal's relaxation began in space group Cmme with 8 atoms in the primitive cell, and didn't keep that symmetry.", "Against the structure on which the magnetic orders were first compared, the lowest one's relaxation strains the crystal by up to 6.0% and shifts atoms by up to 0.16 Å."]}, "run_times": {"this_property": ["r²SCAN single point with band energies, 6 runs (16 atoms, 108 k-points, spin-polarised): from 26 s (bands at 2 k-points) to 1.8 min (bands at 320 k-points) on 16 vCPUs (AMD EPYC), summing to 7.0 min.", "BoltzTraP2, band interpolation and Boltzmann transport (16 atoms, 12 bands, 596 irreducible k-points): 11 s on 4 vCPUs (AMD EPYC).", "Together these used 1.9 vCPU-hours."]}}